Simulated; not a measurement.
{"formula": "Sr6IrPt", "space_group": "Amm2", "property": "one free layer's structure and bands, and the energy to peel it off the crystal", "method": {"name": "r²SCAN+rVV10", "program": "dft", "known_error": "In our tests its exfoliation energies lay within the wide scatter of measurements for three crystals and 35% under the one measurement for a fourth, and of gapless layers only graphene has been compared, whose work function it put 0.3 eV too low."}, "notes": ["The layer's values leave out spin–orbit coupling.", "The layer was relaxed with about 14 Å of vacuum between its images, keeping its symmetry, and wasn't tested for distortions or unstable vibrations. Its cell is converged to about 0.3% by its stress, with any steps made between relaxations in fixed cells.", "The space group and the ground state are the bulk crystal's, as are the sizes of the errors in the later notes, though their warnings about the method hold for the layer too."], "caution": "Some of these results are doubtful; see the notes after them.", "structure": {"free_layer": {"layer_group_in_its_standard_setting": "pmm2", "cell": {"a": 4.283, "b": 9.85, "gamma": 90.0}, "columns": ["element", "x", "y", "height_Å"], "atoms": [["Sr", 0.0, 0.0, -2.299], ["Sr", 0.5, 0.318, -1.341], ["Sr", 0.5, 0.682, -1.341], ["Sr", 0.0, 0.1733, 1.273], ["Sr", 0.0, 0.8267, 1.273], ["Sr", 0.5, 0.5, 2.299], ["Ir", 0.5, 0.0, -0.241], ["Pt", 0.0, 0.5, 0.197]], "relaxed_in": "r²SCAN+rVV10"}, "bulk_crystal": {"cell": {"a": 9.85, "b": 4.283, "c": 13.872}, "sites": [["Sr", "2a", 0, 0, 0], ["Sr", "2b", 0.5, 0, 0.1717], ["Sr", "4c", 0.1753, 0, 0.7416], ["Sr", "4c", 0.3154, 0, 0.4346], ["Ir", "2a", 0, 0, 0.3484], ["Pt", "2b", 0.5, 0, 0.828]], "relaxed_in": "r²SCAN+rVV10", "starting_structure": "a calculated one from the Open Quantum Materials Database"}}, "values": {"exfoliation_energy_meV_per_Å2": 45.2, "exfoliation_energy_meV_per_atom": 238, "layer_band_gap_eV": 0.0, "layer_states_at_fermi_level_per_eV_per_atom": 0.3, "layer_work_function_eV": 2.79, "layer_magnetic_order": "none", "layer_thickness_between_outermost_nuclei_Å": 4.6, "layer_strain_when_freed_percent": 0.0, "layer_spacing_in_the_crystal_Å": 6.94, "shortest_contact_between_layers_Å": 4.32}, "ground_state": {"method": "r²SCAN+rVV10", "program": "dft", "energy_above_hull_meV_per_atom": 29, "magnetic_order": "none"}, "notes_on_the_results": {"notes": ["Those differ slightly, which adds to the error of any difference between the runs, and can by itself fail a check.", "The shortest contact between the crystal's layers is Sr–Sr, which may be partly a chemical bond, unlike those in the van der Waals crystals of our tests."]}, "run_times": {"this_property": ["r²SCAN+rVV10 single point, 10 runs (8 atoms, 780 k-points): 25 to 79 s each on 16 vCPUs (AMD EPYC), summing to 7.4 min.", "r²SCAN+rVV10 single point, 2 runs (8 atoms, 78 k-points, cell with vacuum): 74 to 96 s each on 4 vCPUs (AMD EPYC).", "r²SCAN+rVV10 single point, 2 runs (8 atoms, 78 k-points, spin-polarised, cell with vacuum): 99 s to 2.2 min each on 16 vCPUs (AMD EPYC).", "r²SCAN+rVV10 relaxation in a fixed cell, 3 runs (8 atoms, 78 k-points, cell with vacuum): from 78 s (3 steps) to 2.0 min (4 steps) on 16 vCPUs (AMD EPYC), summing to 4.8 min.", "r²SCAN+rVV10 single point with band energies (8 atoms, 78 k-points, bands at 84 k-points, cell with vacuum): 61 s on 16 vCPUs (AMD EPYC).", "Together these used 4.7 vCPU-hours."]}}